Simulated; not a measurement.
{"formula": "Sc2O3", "space_group": "Pna2_1", "property": "spin–orbit splittings at the band edges", "method": {"name": "r²SCAN with spin–orbit coupling", "program": "dft", "known_error": "In our tests on 11 semiconductors with no atom heavier than tellurium, r²SCAN's split-off energies were typically 5% under the measured ones (in Carrier and Wei, arXiv:cond-mat/0403409), while its gaps are usually too narrow, and its spin splittings have had only one test against measurement (Sakano et al., arXiv:1205.3005)."}, "notes": ["The bands, and so the gap, were made self-consistent with spin–orbit coupling, with no atom moved.", "Coordinates of k are in the reciprocal axes of the conventional cell.", "The remaining notes are on the crystal's structure and ground state.", "The gap in r²SCAN is typically 20 to 30% too narrow, by our tests."], "caution": "The crystal's structure or ground state is in some doubt; see the notes after the results.", "structure": {"cell": {"a": 5.404, "b": 9.173, "c": 9.941}, "sites": [["Sc", "4a", 0.182, 0.0335, 0], ["Sc", "4a", 0.1862, 0.6608, 0.008], ["Sc", "4a", 0.1921, 0.3461, 0.7824], ["Sc", "4a", 0.1991, 0.3581, 0.201], ["O", "4a", 0.0128, 0.8281, 0.128], ["O", "4a", 0.0199, 0.4832, 0.632], ["O", "4a", 0.0442, 0.1754, 0.1428], ["O", "4a", 0.1518, 0.6658, 0.3685], ["O", "4a", 0.1546, 0.9919, 0.4095], ["O", "4a", 0.1576, 0.3394, 0.4005]], "relaxed_in": "r²SCAN", "starting_structure": "a calculated one from the Alexandria database"}, "values": {"r²SCAN_gap_without_the_coupling_eV": 4.74, "r²SCAN_gap_with_the_coupling_eV": 4.74, "valence_top_at": "Γ", "conduction_bottom_at": "near k = (0.5, 0.5, 0.33)", "valence_spin_splitting_meV": 0, "valence_spin_splitting_coefficient_α_eV_Å": "under 0.05", "conduction_spin_splitting_meV": 0}, "measured": ["Measured on Sc2O3 (Ia-3): band gap 6.0 eV (approximate).", "Measured on Sc2O3 (Ia-3): band gap 5.7 eV.", "Measured on Sc2O3 (Ia-3): band gap 6.3 eV."], "ground_state": {"method": "r²SCAN", "program": "dft", "energy_above_hull_meV_per_atom": 95, "magnetic_order": "none"}, "notes_on_the_results": {"notes": ["Without the coupling, neither edge is a threefold level that lies clear of the other bands, so no split-off energy is given.", "Spins at the valence edge: the band's two branches lie within 1 meV of each other. Near Γ they have no splitting that is linear in k, or one with a coefficient under 0.05 eV Å.", "Spins at the conduction edge: the band's two branches lie within 1 meV of each other. The edge lies 0.105 Å⁻¹ from the zone-boundary point k = (0.5, 0.5, 0.5), where time reversal makes them meet, and 6.1 meV lower than the band there. That is more than the splitting, so the edge has been moved by something else, and no linear coefficient describes it.", "The remaining notes are on the crystal's structure and ground state.", "The crystal lies 95 meV per atom above another structure of this formula, a measured one (COD 4501808) in space group Ia-3."]}, "run_times": {"this_property": ["r²SCAN+SOC single point with band energies (40 atoms, 24 k-points, with a search for the band edges over many further k-points): 4.1 min on 16 vCPUs (AMD EPYC)."]}}